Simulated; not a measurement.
{"formula": "PtAu2Zn8", "space_group": "C2/m", "property": "orbital make-up of the electronic states", "method": {"name": "r²SCAN, with Löwdin's projections of the states", "program": "our DFT code", "known_error": "In our tests on 61 crystals, our DFT code and VASP agreed within 0.05 eV on a centre and 1 point on a share nine times in ten, but another choice of orbitals often changes a share by 10 to 60% of itself, and typically moves a centre by 0.1 eV, or by 0.3 for an early metal's d and 0.7 for a metal's p."}, "notes": ["Our DFT code projects the states on free atoms' orbitals, made orthogonal by Löwdin's method, and our own script averages over energy, so counts and shares are approximate.", "A shell's centre is the mean energy of the middle 80% of its filled states, over all its element's atoms, and its marks are the means around their 10% and 90% points. Its count includes its share of the bonds, so a formally empty shell has one too.", "In our tests against measurement (in arXiv:1505.05245 and arXiv:2007.11150), r²SCAN put the d states of Zn and Cd 1.6 to 3.2 eV too high.", "Energies are from the Fermi level, and states are counted down to −12 eV, or −17 for Zn 3d. A shell may have gaps between its marks, so its centre is a mean and needn't be a level. Weight in a distant band can pull a mark far out, and the centre too.", "Densities of states are of both spins, and are converged to about 5%, except beside narrow peaks and in dips. Those at the Fermi level are averaged over about 0.1 eV, so beside a steep edge they take in its tail.", "These states are calculated without spin–orbit coupling, which would split Au 5d and Pt 5d."], "caution": "Some of these results are doubtful; see the notes after them.", "structure": {"cell": {"a": 6.773, "b": 12.38, "c": 4.418, "beta": 110.51}, "sites": [["Pt", "2a", 0, 0, 0], ["Au", "4h", 0, 0.3033, 0.5], ["Zn", "4g", 0, 0.2036, 0], ["Zn", "4i", 0.4006, 0, 0.2028], ["Zn", "8j", 0.2015, 0.104, 0.6398]], "relaxed_in": "r²SCAN", "starting_structure": "a calculated one from the Alexandria database"}, "values": {"filled_shells": {"Pt 5d": {"electrons_per_atom": 9.4, "centre_eV": -3.58, "lower_mark_eV": -6.0, "upper_mark_eV": -2.1}, "Au 5d": {"electrons_per_atom": 9.8, "centre_eV": -5.18, "lower_mark_eV": -7.2, "upper_mark_eV": -4.1}, "Zn 3d": {"electrons_per_atom": 10.0, "centre_eV": -7.73, "lower_mark_eV": -8.3, "upper_mark_eV": -7.0}}, "states_at_the_fermi_level_per_eV_per_atom": 0.25, "mean_states_per_eV_per_atom_in_ranges_from_the_fermi_level": {"−1.5 to 0 eV": 0.29, "−0.3 to 0 eV": 0.28, "0 to 0.3 eV": 0.26, "0 to 1.5 eV": 0.25}, "shares_at_the_fermi_level_percent": {"Pt 5d": 6, "Au 5d": 4, "Zn 3d": 2, "the rest": 89}, "states_at_the_fermi_level_per_eV_per_atom_of_its_element": {"Pt 5d": 0.15, "Au 5d": 0.053, "Zn 3d": 0.006}}, "ground_state": {"method": "r²SCAN", "program": "our DFT code", "energy_above_hull_meV_per_atom": 104, "magnetic_order": "none"}, "notes_on_the_results": {"notes": ["Within 1.5 eV of the Fermi level the density of states, per eV and atom and averaged over about 0.1 eV, is highest (0.31) at −1.00 eV. Within 1.5 eV of the Fermi level it is lowest (0.22) at the upper end of that range.", "The rest of the states lies in shells that aren't named, such as most elements' outer s, or in no orbital, as between the atoms. At the Fermi level it is so large that the named shells are a poor description. Most metals' empty p shells aren't projected on, so their neighbours' counts and shares take in part of that weight."]}, "run_times": {"this_property": ["Our DFT code, r²SCAN single point with density of states (11 atoms, 9×9×9 k-mesh, 17×17×17 k-mesh for the density of states): 2.2 min on 16 vCPUs (Intel Xeon)."]}}